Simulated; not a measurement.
{"series": "Core levels after adsorption of the disubstituted silanes, SiH2X2, on bare cubic TaN(100), distorted", "what_changes": "the group X", "about": "These values are gathered from the members' own records, and the series may have further members that aren't given here. A pair of members is compared in the methods that have both. The methods disagree on it if two put it in opposite orders, each by more than any stated margin, and it's otherwise too close to tell if one is within that margin. Signs are counted likewise. A percentage is null where the mean size is within the margin. Agreement between methods doesn't show that they're right.", "quantities": [{"quantity": "Si 2p3/2 binding energy from the Fermi level, in eV", "methods_and_checks": ["Plane-wave PAW DFT in VASP 6.6.1, as the difference of total energies with and without a core hole, corrected on a surface for the hole's periodic images. Each functional takes the same structure, which r²SCAN+rVV10 in our DFT code relaxed, mostly from a learned potential's proposal. Each element's binding energies are tied to one measured line, so the functionals' agreement on their size shows little, and it's their changes between members that test them. The runs have a frozen core, and on our test molecules r²SCAN's 2p shifts of Al, Si, P and S were on average 6 to 7% larger than all-electron PySCF's, by up to 0.6 eV, and some metals' were off by as large a share or more. A small shift whose initial- and final-state parts nearly cancel can be off by a larger one. A member with unlike atoms of an element gives the sort that its note names. Unless the quantity names an element, that atom can be of another element from one member to the next, as the one that binds comes first. Outside metals each face has its own zero, its vacuum level, so a change of binding energy between faces includes that of their potentials, and spectra wouldn't show it as it stands. Members can differ in their site and coverage, and their own records have the known errors."], "members": [{"member": "SiH2Cl2", "note": "2p3/2 of Si in SiH2Cl2, bonded to 2 H and 2 Cl, and to N of the surface; its own record has a doubt; its sort is unchecked against measurements. Here the slab is probably too thin or too distorted, so Ta's lines may be off by 0.8 eV, which can be most of a shift, and others are less sure.", "r²SCAN": 102.18, "RPBE": 102.05, "PBEsol": 101.96}, {"member": "SiH2I2", "note": "2p3/2 of Si in SiH2I2, bonded to 2 H and 2 I, and to N of the surface; its own record has a doubt; its sort is unchecked against measurements. Here the slab is probably too thin or too distorted, so Ta's lines may be off by 0.8 eV, which can be most of a shift, and others are less sure.", "r²SCAN": 101.84, "RPBE": 101.72, "PBEsol": 101.67}, {"member": "SiH2(NEt2)2", "note": "2p3/2 of Si in SiH2(NEt2)2, bonded to 2 H and 2 N, and to N of the surface; its own record has a doubt; its sort is unchecked against measurements. Here the slab is probably too thin or too distorted, so Ta's lines may be off by 0.8 eV, which can be most of a shift, and others are less sure.", "r²SCAN": 102.24, "RPBE": 102.12, "PBEsol": 102.03}, {"member": "SiH2(NHtBu)2", "note": "2p3/2 of Si in SiH2(NHtBu)2, bonded to 2 H and 2 N, and to N of the surface; its own record has a doubt; its sort is unchecked against measurements. Here the slab is probably too thin or too distorted, so Ta's lines may be off by 0.8 eV, which can be most of a shift, and others are less sure.", "r²SCAN": 102.42, "RPBE": 102.28, "PBEsol": 102.2}], "agreement": {"margin": 0.1, "all methods": {"on_each_member's_sign": {"agree": 4, "disagree": 0}, "on_each_pair's_order": {"agree": 5, "disagree": 0, "too_close_to_tell": 1}}, "RPBE against r²SCAN": {"on_each_member's_sign": {"agree": 4, "disagree": 0}, "on_each_pair's_order": {"agree": 5, "disagree": 0, "too_close_to_tell": 1}, "mean_difference": -0.128, "mean_absolute_difference_as_percent_of_the_mean_size": 0.1, "mean_absolute_difference_in_changes_between_members_as_percent_of_their_mean_size": 3.9}, "PBEsol against r²SCAN": {"on_each_member's_sign": {"agree": 4, "disagree": 0}, "on_each_pair's_order": {"agree": 5, "disagree": 0, "too_close_to_tell": 1}, "mean_difference": -0.205, "mean_absolute_difference_as_percent_of_the_mean_size": 0.2, "mean_absolute_difference_in_changes_between_members_as_percent_of_their_mean_size": 8.9}}}, {"quantity": "shift of the named atom's line from the free molecule's, in eV", "methods_and_checks": ["Plane-wave PAW DFT in VASP 6.6.1, as the difference of total energies with and without a core hole, corrected on a surface for the hole's periodic images. Each functional takes the same structure, which r²SCAN+rVV10 in our DFT code relaxed, mostly from a learned potential's proposal. Each element's binding energies are tied to one measured line, so the functionals' agreement on their size shows little, and it's their changes between members that test them. The runs have a frozen core, and on our test molecules r²SCAN's 2p shifts of Al, Si, P and S were on average 6 to 7% larger than all-electron PySCF's, by up to 0.6 eV, and some metals' were off by as large a share or more. A small shift whose initial- and final-state parts nearly cancel can be off by a larger one. A member with unlike atoms of an element gives the sort that its note names. Unless the quantity names an element, that atom can be of another element from one member to the next, as the one that binds comes first. Outside metals each face has its own zero, its vacuum level, so a change of binding energy between faces includes that of their potentials, and spectra wouldn't show it as it stands. Members can differ in their site and coverage, and their own records have the known errors."], "members": [{"member": "SiH2Cl2", "note": "2p3/2 of Si in SiH2Cl2, bonded to 2 H and 2 Cl, and to N of the surface; counted from free SiH2Cl2's Si bonded to 2 H and 2 Cl; its own record has a doubt; its sort is unchecked against measurements. Here the slab is probably too thin or too distorted, so Ta's lines may be off by 0.8 eV, which can be most of a shift, and others are less sure.", "r²SCAN": -3.39, "RPBE": -3.46, "PBEsol": -3.29}, {"member": "SiH2I2", "note": "2p3/2 of Si in SiH2I2, bonded to 2 H and 2 I, and to N of the surface; counted from free SiH2I2's Si bonded to 2 H and 2 I; its own record has a doubt; its sort is unchecked against measurements. Here the slab is probably too thin or too distorted, so Ta's lines may be off by 0.8 eV, which can be most of a shift, and others are less sure.", "r²SCAN": -2.91, "RPBE": -2.94, "PBEsol": -2.81}, {"member": "SiH2(NEt2)2", "note": "2p3/2 of Si in SiH2(NEt2)2, bonded to 2 H and 2 N, and to N of the surface; counted from free SiH2(NEt2)2's Si bonded to 2 H and 2 N; its own record has a doubt; its sort is unchecked against measurements. Here the slab is probably too thin or too distorted, so Ta's lines may be off by 0.8 eV, which can be most of a shift, and others are less sure.", "r²SCAN": -0.6, "RPBE": -0.73, "PBEsol": -0.54}, {"member": "SiH2(NHtBu)2", "note": "2p3/2 of Si in SiH2(NHtBu)2, bonded to 2 H and 2 N, and to N of the surface; counted from free SiH2(NHtBu)2's Si bonded to 2 H and 2 N; its own record has a doubt; its sort is unchecked against measurements. Here the slab is probably too thin or too distorted, so Ta's lines may be off by 0.8 eV, which can be most of a shift, and others are less sure.", "r²SCAN": -0.57, "RPBE": -0.71, "PBEsol": -0.52}], "agreement": {"margin": 0.1, "all methods": {"on_each_member's_sign": {"agree": 4, "disagree": 0}, "on_each_pair's_order": {"agree": 5, "disagree": 0, "too_close_to_tell": 1}}, "RPBE against r²SCAN": {"on_each_member's_sign": {"agree": 4, "disagree": 0}, "on_each_pair's_order": {"agree": 5, "disagree": 0, "too_close_to_tell": 1}, "mean_difference": -0.0925, "mean_absolute_difference_as_percent_of_the_mean_size": 5.0, "mean_absolute_difference_in_changes_between_members_as_percent_of_their_mean_size": 3.6}, "PBEsol against r²SCAN": {"on_each_member's_sign": {"agree": 4, "disagree": 0}, "on_each_pair's_order": {"agree": 5, "disagree": 0, "too_close_to_tell": 1}, "mean_difference": 0.0775, "mean_absolute_difference_as_percent_of_the_mean_size": 4.1, "mean_absolute_difference_in_changes_between_members_as_percent_of_their_mean_size": 1.8}}}, {"quantity": "shift from the substrate's own line, of a surface atom that the species has changed, in eV", "methods_and_checks": ["Plane-wave PAW DFT in VASP 6.6.1, as the difference of total energies with and without a core hole, corrected on a surface for the hole's periodic images. Each functional takes the same structure, which r²SCAN+rVV10 in our DFT code relaxed, mostly from a learned potential's proposal. Each element's binding energies are tied to one measured line, so the functionals' agreement on their size shows little, and it's their changes between members that test them. The runs have a frozen core, and on our test molecules r²SCAN's 2p shifts of Al, Si, P and S were on average 6 to 7% larger than all-electron PySCF's, by up to 0.6 eV, and some metals' were off by as large a share or more. A small shift whose initial- and final-state parts nearly cancel can be off by a larger one. A member with unlike atoms of an element gives the sort that its note names. Unless the quantity names an element, that atom can be of another element from one member to the next, as the one that binds comes first. Outside metals each face has its own zero, its vacuum level, so a change of binding energy between faces includes that of their potentials, and spectra wouldn't show it as it stands. Members can differ in their site and coverage, and their own records have the known errors."], "members": [{"member": "SiH2Cl2", "note": "4f7/2 of surface Ta bonded to 5 N, and to Cl of the species; its own record has a doubt; its sort is unchecked against measurements. Here the slab is probably too thin or too distorted, so Ta's lines may be off by 0.8 eV, which can be most of a shift, and others are less sure.", "r²SCAN": -0.11, "RPBE": -0.14, "PBEsol": -0.15}, {"member": "SiH2I2", "note": "4f7/2 of surface Ta bonded to 5 N, and to I of the species; its own record has a doubt; its sort is unchecked against measurements. Here the slab is probably too thin or too distorted, so Ta's lines may be off by 0.8 eV, which can be most of a shift, and others are less sure.", "r²SCAN": -0.15, "RPBE": -0.18, "PBEsol": -0.18}, {"member": "SiH2(NEt2)2", "note": "4f7/2 of surface Ta bonded to 5 N, and to N of the species; its own record has a doubt; its sort is unchecked against measurements. Here the slab is probably too thin or too distorted, so Ta's lines may be off by 0.8 eV, which can be most of a shift, and others are less sure.", "r²SCAN": -0.19, "RPBE": -0.22, "PBEsol": -0.22}, {"member": "SiH2(NHtBu)2", "note": "4f7/2 of surface Ta bonded to 5 N, and to N of the species; its own record has a doubt; its sort is unchecked against measurements. Here the slab is probably too thin or too distorted, so Ta's lines may be off by 0.8 eV, which can be most of a shift, and others are less sure.", "r²SCAN": -0.24, "RPBE": -0.27, "PBEsol": -0.27}], "agreement": {"margin": 0.1, "all methods": {"on_each_member's_sign": {"agree": 4, "disagree": 0}, "on_each_pair's_order": {"agree": 1, "disagree": 0, "too_close_to_tell": 5}}, "RPBE against r²SCAN": {"on_each_member's_sign": {"agree": 4, "disagree": 0}, "on_each_pair's_order": {"agree": 1, "disagree": 0, "too_close_to_tell": 5}, "mean_difference": -0.03, "mean_absolute_difference_as_percent_of_the_mean_size": 17.4, "mean_absolute_difference_in_changes_between_members_as_percent_of_their_mean_size": null}, "PBEsol against r²SCAN": {"on_each_member's_sign": {"agree": 4, "disagree": 0}, "on_each_pair's_order": {"agree": 1, "disagree": 0, "too_close_to_tell": 5}, "mean_difference": -0.0325, "mean_absolute_difference_as_percent_of_the_mean_size": 18.8, "mean_absolute_difference_in_changes_between_members_as_percent_of_their_mean_size": null}}}, {"quantity": "N 1s binding energy from the Fermi level, in eV", "methods_and_checks": ["Plane-wave PAW DFT in VASP 6.6.1, as the difference of total energies with and without a core hole, corrected on a surface for the hole's periodic images. Each functional takes the same structure, which r²SCAN+rVV10 in our DFT code relaxed, mostly from a learned potential's proposal. Each element's binding energies are tied to one measured line, so the functionals' agreement on their size shows little, and it's their changes between members that test them. The runs have a frozen core, and on our test molecules r²SCAN's 2p shifts of Al, Si, P and S were on average 6 to 7% larger than all-electron PySCF's, by up to 0.6 eV, and some metals' were off by as large a share or more. A small shift whose initial- and final-state parts nearly cancel can be off by a larger one. A member with unlike atoms of an element gives the sort that its note names. Unless the quantity names an element, that atom can be of another element from one member to the next, as the one that binds comes first. Outside metals each face has its own zero, its vacuum level, so a change of binding energy between faces includes that of their potentials, and spectra wouldn't show it as it stands. Members can differ in their site and coverage, and their own records have the known errors."], "members": [{"member": "SiH2(NEt2)2", "note": "1s of N in SiH2(NEt2)2, bonded to 2 C and Si, and to Ta of the surface; its own record has a doubt; its sort is unchecked against measurements. Here the slab is probably too thin or too distorted, so Ta's lines may be off by 0.8 eV, which can be most of a shift, and others are less sure. With a hole in every cell the work function is under 2 eV, so the species probably draws too many electrons.", "r²SCAN": 399.91, "RPBE": 399.86, "PBEsol": 399.93}, {"member": "SiH2(NHtBu)2", "note": "1s of N in SiH2(NHtBu)2, bonded to H, C and Si, and to Ta of the surface; its own record has a doubt; its sort is unchecked against measurements. Here the slab is probably too thin or too distorted, so Ta's lines may be off by 0.8 eV, which can be most of a shift, and others are less sure. With a hole in every cell the work function is under 2 eV, so the species probably draws too many electrons.", "r²SCAN": 399.91, "RPBE": 399.84, "PBEsol": 399.86}], "agreement": {"margin": 0.1, "all methods": {"on_each_member's_sign": {"agree": 2, "disagree": 0}, "on_each_pair's_order": {"agree": 0, "disagree": 0, "too_close_to_tell": 1}}, "RPBE against r²SCAN": {"on_each_member's_sign": {"agree": 2, "disagree": 0}, "on_each_pair's_order": {"agree": 0, "disagree": 0, "too_close_to_tell": 1}, "mean_difference": -0.06, "mean_absolute_difference_as_percent_of_the_mean_size": 0.0, "mean_absolute_difference_in_changes_between_members_as_percent_of_their_mean_size": null}, "PBEsol against r²SCAN": {"on_each_member's_sign": {"agree": 2, "disagree": 0}, "on_each_pair's_order": {"agree": 0, "disagree": 0, "too_close_to_tell": 1}, "mean_difference": -0.015, "mean_absolute_difference_as_percent_of_the_mean_size": 0.0, "mean_absolute_difference_in_changes_between_members_as_percent_of_their_mean_size": null}}}, {"quantity": "C 1s binding energy from the Fermi level, in eV", "methods_and_checks": ["Plane-wave PAW DFT in VASP 6.6.1, as the difference of total energies with and without a core hole, corrected on a surface for the hole's periodic images. Each functional takes the same structure, which r²SCAN+rVV10 in our DFT code relaxed, mostly from a learned potential's proposal. Each element's binding energies are tied to one measured line, so the functionals' agreement on their size shows little, and it's their changes between members that test them. The runs have a frozen core, and on our test molecules r²SCAN's 2p shifts of Al, Si, P and S were on average 6 to 7% larger than all-electron PySCF's, by up to 0.6 eV, and some metals' were off by as large a share or more. A small shift whose initial- and final-state parts nearly cancel can be off by a larger one. A member with unlike atoms of an element gives the sort that its note names. Unless the quantity names an element, that atom can be of another element from one member to the next, as the one that binds comes first. Outside metals each face has its own zero, its vacuum level, so a change of binding energy between faces includes that of their potentials, and spectra wouldn't show it as it stands. Members can differ in their site and coverage, and their own records have the known errors."], "members": [{"member": "SiH2(NEt2)2", "note": "1s of C in SiH2(NEt2)2, bonded to 2 H, N and C; its own record has a doubt; its sort is unchecked against measurements. Here the slab is probably too thin or too distorted, so Ta's lines may be off by 0.8 eV, which can be most of a shift, and others are less sure. With a hole in every cell the work function is under 2 eV, so the species probably draws too many electrons.", "r²SCAN": 286.83, "RPBE": 286.75, "PBEsol": 286.67}, {"member": "SiH2(NHtBu)2", "note": "1s of C in SiH2(NHtBu)2, bonded to N and 3 C; its own record has a doubt; its sort is unchecked against measurements. Here the slab is probably too thin or too distorted, so Ta's lines may be off by 0.8 eV, which can be most of a shift, and others are less sure. With a hole in every cell the work function is under 2 eV, so the species probably draws too many electrons.", "r²SCAN": 287.63, "RPBE": 287.55, "PBEsol": 287.53}], "agreement": {"margin": 0.1, "all methods": {"on_each_member's_sign": {"agree": 2, "disagree": 0}, "on_each_pair's_order": {"agree": 1, "disagree": 0}}, "RPBE against r²SCAN": {"on_each_member's_sign": {"agree": 2, "disagree": 0}, "on_each_pair's_order": {"agree": 1, "disagree": 0}, "mean_difference": -0.08, "mean_absolute_difference_as_percent_of_the_mean_size": 0.0, "mean_absolute_difference_in_changes_between_members_as_percent_of_their_mean_size": 0.0}, "PBEsol against r²SCAN": {"on_each_member's_sign": {"agree": 2, "disagree": 0}, "on_each_pair's_order": {"agree": 1, "disagree": 0}, "mean_difference": -0.13, "mean_absolute_difference_as_percent_of_the_mean_size": 0.0, "mean_absolute_difference_in_changes_between_members_as_percent_of_their_mean_size": 7.5}}}]}